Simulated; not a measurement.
{"material": "amorphous SiO₂/largely crystalline HfO₂ with an oxide layer of 75% Zr and 25% Lu", "family": "dipole layers between amorphous silica and largely crystalline hafnia", "design": {"dopant": "Zr", "codopant": "Lu", "share": 25}, "added_cations_1e14_per_cm2": {"Lu": 1.81, "Zr": 5.44}, "method": "Learned potentials made this structure. NEP89 quenched the two films, and PET-MAD relaxed them, and then, with every mass set to 25 u, melted the middle of the stack at 5000 K, held it at 3200 K for 4.5 ps, cooled it to 1400 K in 9 ps and then to 100 K, and relaxed it. r²SCAN at 500 eV (PAW, Γ point, dipole correction) then relaxed it for up to 12 steps, towards 0.12 eV/Å. Atoms tagged 0 stayed where the potentials put them, and those tagged 2 moved as one body. The undoped stacks' and crystalline oxides' values were calculated beforehand in the DFT code, with the same PAW files. A threshold shift is the vacuum step of a blank, which is the same stack with a layer of HfO₂, less this stack's.", "check_against_measurements": "This method missed its check: for six elements, differences between mean shifts were 0.32 V off, where 0.25 was allowed and predicting no change gives 0.44. That supports a large change's direction, and not its size. The other quantities are unchecked. No measured shift was compared for Lu. No measured shift was compared for Zr.", "limits": "There is no silicon channel, gate metal or fixed charge, and the layer was put at the interface by hand. The potentials have no explicit long-range electrostatics. PET-MAD's energies favour large dipoles more than r²SCAN's do, so it probably exaggerates differences between layers. The slab's free faces can set its gap. The melt's height is fixed by an assumed volume for each oxide, which the added thickness mostly repeats.", "note": "This is one small glass. Its step scatters from glass to glass by 0.6 to 1.2 V, depending on the layer, so only the mean of many is a prediction. A state's shares are as the DFT code divides it among the atoms, and another division would give other shares.", "zero_of_the_shifts": "The blank only adds HfO₂ to HfO₂, which should shift nothing, yet its vacuum step lies 0.26 ± 0.05 V from that of the stack with no layer, for an unknown cause. So the zero of these shifts is unsure by about that much, and those from the blank were mostly more negative than the measured ones. This layer's mean shift is negative from the blank and positive from the stack with no layer, so the calculation doesn't show which way it moves a threshold.", "threshold_shift_of_all_cells_V": {"mean": -0.093, "standard_error": 0.061, "cells": 127, "mean_from_the_stack_with_no_layer": 0.165}, "r2SCAN": {"vacuum_step_hafnia_less_silica_eV": -0.968, "slab_gap_eV": 3.959, "highest_filled_state_shares": {"Si": 0.0, "O": 0.95, "Hf": 0.05, "Zr": 0.0, "Lu": 0.0}, "lowest_empty_state_shares": {"Si": 0.0, "O": 0.43, "Hf": 0.56, "Zr": 0.01, "Lu": 0.0}, "threshold_shift_V": -0.299, "largest_force_left_eV_per_angstrom": 0.521, "dopants": {"Lu": {"effective_coordination_number": 4.84, "oxygen_bond_angstrom": 2.199, "share_of_its_oxygens_on_Si": 0.56, "share_of_its_oxygens_on_Hf": 0.22}, "Zr": {"effective_coordination_number": 5.09, "oxygen_bond_angstrom": 2.071, "share_of_its_oxygens_on_Si": 0.25, "share_of_its_oxygens_on_Hf": 0.58}}, "Si_O_Si_bridges": 42, "oxygens_on_one_Si": 12, "O_O_bonds": 0}, "structure_from_the_learned_potentials": {"cell_angstrom": [10.5, 10.5, 29.0], "elements": "Si O Si O O O O O O Si O O Si O O O Si O O O Si O O O Si O O O O O Si O Si Si Si Si Si Si O O O O O Si Si O O O Si O O Si O Si Si O O Si O Si O O O O Si O O O O O Si O O O O Hf O O O O Hf O O Hf O Hf Hf O O O O O Hf O Hf O Hf O Hf Hf Hf O Hf O Hf O Hf O Hf O O Hf O O Hf O Hf O O O O O O Hf Hf Hf Hf O O O O Hf O O O O O O O O O Hf O O O Zr O O Zr Lu O O Zr O O Zr Lu O O O O O Zr Zr O O O", "tags": "11010110011110111000000011111010111100011100100100101001100110111001000112222112122212121111211211121212221122211211221112111221122222221111221211111111111111111111111", "positions_angstrom": [[8.492, 5.494, 11.17], [3.552, 1.114, 12.493], [9.562, 9.841, 6.416], [4.501, 6.773, 14.586], [8.583, 8.67, 5.807], [9.855, 4.668, 11.011], [10.082, 10.277, 14.397], [3.155, 3.699, 7.971], [9.185, 4.072, 5.711], [3.309, 5.302, 11.326], [1.795, 8.076, 9.984], [1.573, 7.577, 14.237], [8.138, 7.732, 9.406], [2.905, 9.26, 7.703], [3.686, 9.965, 10.308], [6.043, 3.043, 10.05], [2.513, 9.441, 9.312], [1.441, 1.63, 7.406], [7.373, 2.01, 5.89], [2.531, 6.176, 7.42], [7.741, 3.559, 6.342], [5.068, 5.57, 7.7], [2.299, 7.861, 5.48], [6.284, 1.317, 8.162], [4.207, 10.295, 11.858], [1.146, 2.989, 9.691], [9.676, 8.235, 9.345], [4.503, 4.295, 11.764], [8.059, 1.206, 12.989], [8.574, 0.166, 7.432], [7.341, 7.926, 12.133], [7.752, 3.458, 7.997], [4.477, 7.454, 13.116], [7.183, 2.358, 9.097], [5.98, 3.646, 11.528], [6.834, 0.135, 13.113], [7.122, 0.737, 6.905], [2.515, 6.272, 5.803], [0.587, 4.054, 7.426], [4.014, 8.986, 12.844], [5.972, 2.681, 12.816], [3.541, 5.679, 9.792], [2.121, 0.061, 5.502], [1.067, 1.28, 5.837], [2.224, 1.748, 16.754], [4.037, 5.784, 5.326], [10.129, 0.573, 5.503], [1.059, 10.276, 9.584], [3.575, 5.255, 8.255], [0.416, 9.106, 6.927], [7.288, 4.585, 11.74], [7.108, 8.424, 6.506], [8.572, 6.809, 12.192], [5.492, 5.781, 6.14], [1.964, 9.177, 6.377], [7.402, 8.513, 10.622], [5.93, 7.22, 12.413], [1.657, 3.068, 8.142], [7.347, 8.009, 8.066], [0.663, 3.697, 11.074], [8.107, 6.138, 9.733], [6.373, 9.893, 6.347], [3.356, 6.55, 12.329], [1.858, 4.66, 11.532], [0.375, 8.885, 10.206], [0.985, 2.749, 5.128], [1.237, 5.369, 5.255], [8.361, 1.734, 10.014], [6.233, 7.219, 5.874], [6.572, 4.59, 5.814], [0.334, 4.105, 5.825], [7.606, 9.146, 13.172], [3.877, 9.594, 19.677], [2.313, 8.162, 22.051], [0.55, 3.229, 23.866], [4.062, 7.048, 22.338], [5.808, 5.642, 21.852], [0.606, 1.628, 20.23], [4.064, 1.626, 20.225], [7.566, 0.422, 23.803], [5.634, 0.419, 19.757], [4.058, 3.233, 23.865], [0.556, 0.42, 23.809], [4.056, 1.797, 22.34], [0.203, 6.931, 20.238], [0.562, 7.046, 22.345], [9.507, 5.348, 19.538], [7.554, 3.231, 23.862], [7.718, 4.053, 19.854], [0.211, 9.275, 16.963], [7.528, 6.716, 19.952], [4.044, 4.877, 19.701], [9.304, 4.381, 23.44], [7.696, 1.821, 16.123], [6.008, 5.232, 19.631], [2.3, 0.385, 21.855], [9.54, 0.297, 19.798], [2.649, 4.029, 13.989], [7.695, 2.727, 18.23], [2.304, 4.38, 23.44], [2.316, 0.592, 19.747], [5.806, 2.913, 22.045], [0.468, 8.069, 18.593], [4.054, 5.672, 23.806], [0.552, 1.795, 22.338], [4.068, 8.48, 23.866], [7.57, 7.867, 18.197], [0.772, 4.619, 19.16], [5.807, 4.382, 23.434], [7.562, 8.481, 23.864], [5.812, 8.165, 22.043], [4.134, 8.346, 18.136], [5.956, 1.412, 18.016], [9.305, 5.641, 21.859], [2.572, 4.902, 18.418], [6.122, 4.22, 17.815], [9.315, 9.633, 23.435], [9.316, 8.163, 22.051], [3.519, 5.514, 16.592], [2.363, 7.274, 18.26], [0.857, 9.662, 19.754], [0.567, 8.478, 23.872], [9.343, 7.188, 14.86], [5.646, 5.371, 16.23], [9.632, 0.208, 16.324], [7.557, 1.797, 22.334], [5.815, 9.63, 23.435], [7.263, 6.601, 16.653], [4.616, 9.282, 16.503], [5.809, 0.388, 21.852], [7.553, 5.674, 23.812], [7.562, 7.048, 22.339], [4.059, 0.422, 23.808], [2.303, 2.909, 22.054], [9.31, 0.388, 21.848], [2.298, 5.637, 21.856], [9.5, 6.709, 17.915], [5.311, 3.46, 15.224], [5.429, 6.814, 18.339], [6.172, 9.323, 18.611], [0.556, 5.67, 23.816], [2.313, 9.631, 23.44], [7.555, 1.302, 20.125], [9.304, 2.915, 22.046], [9.195, 3.68, 14.523], [10.355, 8.418, 13.816], [3.101, 1.62, 15.383], [8.967, 9.026, 19.118], [9.014, 5.493, 15.915], [0.661, 3.141, 14.515], [2.454, 0.524, 17.761], [2.537, 3.116, 17.549], [4.044, 2.552, 13.927], [10.322, 9.285, 11.686], [0.673, 1.748, 16.134], [2.445, 5.888, 14.899], [9.542, 0.965, 11.537], [8.925, 4.2, 17.578], [0.345, 2.544, 12.186], [7.868, 9.544, 16.57], [9.226, 1.295, 18.108], [0.714, 5.074, 15.559], [6.176, 0.056, 16.493], [7.306, 2.925, 14.502], [5.841, 0.007, 11.828], [7.21, 4.922, 14.972], [6.006, 0.548, 14.449]]}, "structure_after_r2SCAN": {"cell_angstrom": [10.5, 10.5, 29.0], "elements": "Si O Si O O O O O O Si O O Si O O O Si O O O Si O O O Si O O O O O Si O Si Si Si Si Si Si O O O O O Si Si O O O Si O O Si O Si Si O O Si O Si O O O O Si O O O O O Si O O O O Hf O O O O Hf O O Hf O Hf Hf O O O O O Hf O Hf O Hf O Hf Hf Hf O Hf O Hf O Hf O Hf O O Hf O O Hf O Hf O O O O O O Hf Hf Hf Hf O O O O Hf O O O O O O O O O Hf O O O Zr O O Zr Lu O O Zr O O Zr Lu O O O O O Zr Zr O O O", "tags": "11010110011110111000000011111010111100011100100100101001100110111001000112222112122212121111211211121212221122211211221112111221122222221111221211111111111111111111111", "positions_angstrom": [[8.335, 5.484, 11.114], [3.401, 1.157, 12.328], [9.562, 9.841, 6.416], [4.455, 6.851, 14.497], [8.583, 8.67, 5.807], [9.664, 4.604, 10.928], [9.967, 10.837, 14.01], [3.155, 3.699, 7.971], [9.185, 4.072, 5.711], [3.159, 5.368, 11.268], [1.78, 8.053, 10.002], [1.716, 7.792, 14.292], [8.116, 7.728, 9.414], [2.905, 9.26, 7.703], [3.624, 9.988, 10.205], [5.937, 3.112, 9.885], [2.439, 9.417, 9.283], [1.441, 1.63, 7.406], [7.373, 2.01, 5.89], [2.531, 6.176, 7.42], [7.741, 3.559, 6.342], [5.068, 5.57, 7.7], [2.299, 7.861, 5.48], [6.284, 1.317, 8.162], [4.109, 10.344, 11.731], [1.122, 2.99, 9.669], [9.672, 8.175, 9.42], [4.296, 4.258, 11.664], [7.837, 1.314, 12.878], [8.574, 0.166, 7.432], [7.277, 7.96, 12.1], [7.752, 3.458, 7.997], [4.397, 7.538, 13.024], [7.177, 2.358, 9.101], [5.807, 3.675, 11.357], [6.656, 0.204, 12.942], [7.122, 0.737, 6.905], [2.515, 6.272, 5.803], [0.587, 4.054, 7.426], [3.923, 9.055, 12.742], [5.792, 2.655, 12.589], [3.551, 5.749, 9.77], [2.121, 0.061, 5.502], [1.067, 1.28, 5.837], [2.065, 1.8, 16.546], [4.037, 5.784, 5.326], [10.129, 0.573, 5.503], [0.99, 10.226, 9.564], [3.575, 5.255, 8.255], [0.416, 9.106, 6.927], [7.111, 4.584, 11.681], [7.108, 8.424, 6.506], [8.401, 6.761, 12.139], [5.492, 5.781, 6.14], [1.964, 9.177, 6.377], [7.381, 8.551, 10.594], [5.828, 7.284, 12.312], [1.657, 3.068, 8.142], [7.347, 8.009, 8.066], [0.543, 3.752, 10.977], [7.991, 6.131, 9.674], [6.373, 9.893, 6.347], [3.265, 6.582, 12.309], [1.644, 4.872, 11.341], [0.358, 8.85, 10.284], [0.985, 2.749, 5.128], [1.237, 5.369, 5.255], [8.299, 1.767, 10.091], [6.233, 7.219, 5.874], [6.572, 4.59, 5.814], [0.334, 4.105, 5.825], [7.446, 9.241, 13.091], [3.746, 9.742, 19.344], [2.171, 8.321, 21.662], [0.408, 3.387, 23.477], [3.92, 7.207, 21.949], [5.665, 5.8, 21.463], [0.462, 1.773, 19.842], [3.933, 1.784, 19.845], [7.424, 0.58, 23.414], [5.484, 0.566, 19.394], [3.916, 3.391, 23.475], [0.414, 0.578, 23.42], [3.913, 1.956, 21.95], [0.069, 7.146, 19.797], [0.42, 7.204, 21.955], [9.344, 5.523, 19.168], [7.411, 3.39, 23.473], [7.561, 4.227, 19.556], [-0.023, 9.378, 16.22], [7.403, 6.904, 19.556], [3.9, 5.098, 19.406], [9.162, 4.54, 23.05], [7.583, 1.911, 15.774], [5.862, 5.432, 19.282], [2.158, 0.544, 21.465], [9.417, 0.445, 19.428], [2.508, 4.159, 13.709], [7.515, 2.904, 17.963], [2.161, 4.539, 23.05], [2.191, 0.789, 19.35], [5.663, 3.072, 21.655], [0.317, 8.221, 18.14], [3.912, 5.831, 23.416], [0.409, 1.954, 21.948], [3.926, 8.639, 23.477], [7.434, 8.045, 17.779], [0.601, 4.77, 18.853], [5.664, 4.541, 23.044], [7.419, 8.64, 23.475], [5.67, 8.324, 21.654], [3.95, 8.503, 17.782], [5.797, 1.587, 17.676], [9.162, 5.8, 21.469], [2.43, 4.934, 18.148], [5.99, 4.362, 17.518], [9.172, 9.792, 23.046], [9.173, 8.322, 21.662], [3.396, 5.407, 16.359], [2.197, 7.419, 17.788], [0.722, 9.845, 19.252], [0.424, 8.636, 23.482], [9.41, 7.264, 14.55], [5.533, 5.489, 15.897], [9.363, 0.538, 15.934], [7.415, 1.956, 21.944], [5.672, 9.789, 23.045], [7.142, 6.745, 16.28], [4.466, 9.392, 16.151], [5.667, 0.547, 21.463], [7.41, 5.832, 23.422], [7.419, 7.207, 21.949], [3.916, 0.58, 23.418], [2.161, 3.068, 21.665], [9.168, 0.546, 21.459], [2.156, 5.796, 21.467], [9.364, 6.862, 17.508], [5.208, 3.562, 14.92], [5.276, 6.988, 17.964], [6.037, 9.492, 18.23], [0.414, 5.829, 23.427], [2.171, 9.789, 23.05], [7.405, 1.473, 19.764], [9.162, 3.074, 21.657], [9.112, 3.779, 14.262], [10.541, 8.755, 14.154], [2.816, 1.874, 15.114], [8.878, 9.209, 18.614], [8.913, 5.605, 15.596], [0.599, 3.186, 14.332], [2.356, 0.448, 17.359], [2.422, 3.0, 17.585], [3.901, 2.676, 13.641], [10.374, 9.27, 11.778], [0.496, 1.902, 16.053], [2.345, 5.952, 14.721], [9.547, 0.918, 11.738], [8.766, 4.355, 17.285], [0.342, 2.617, 12.122], [7.716, 9.699, 16.184], [9.047, 1.464, 17.782], [0.632, 5.143, 15.394], [5.997, 0.176, 16.198], [7.198, 3.06, 14.17], [5.726, 0.06, 11.625], [7.104, 5.05, 14.648], [5.73, 0.612, 14.21]]}, "run_times": ["melt and quench of 2 cells with the learned potential PET-MAD, 64 runs (167 atoms): 2,313 to 8,141 s each on 4 vCPUs (AMD EPYC, Intel Xeon).", "r²SCAN relaxation, 128 runs (167 atoms): 123 to 738 s each on 16 vCPUs (AMD EPYC, Intel Xeon).", "HSE06 single point, 4 runs (167 atoms): 659 to 696 s each on 16 vCPUs (AMD EPYC)."]}